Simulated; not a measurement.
{"material": "HfW₂ on BAs(001)", "family": "metallic compounds on III–V and II–VI semiconductors", "design": {"semiconductor": "BAs", "face": "(001)", "contact": "HfW2"}, "name": "HfW₂ on BAs(001)", "semiconductor": "BAs", "semiconductor_face": "(001)", "contact": "HfW2", "contact_structure": "relaxed from COD 1538989", "contact_space_group": "Fd-3m", "spin": "none, so any magnetic order is left out", "terminating_element": null, "segregated_element": null, "method": "Periodic cells of alternating semiconductor and contact, each with two interfaces and its own orientation of the contact, which takes the strain. The learned potential PET-MAD chose each cell's endings and arrangement. Our DFT code then relaxed all but the semiconductor's middle in r²SCAN (PAW, 480 eV). A barrier joins r²SCAN's Fermi level to the bulk's HSE06 band edges through the electrostatic potential in that middle, with spin–orbit coupling in the valence edge. It and the interface energy are means of the cell's two interfaces. The interface energy is against the bulk semiconductor and the strained contact, whose strain energy is the learned potential's, at the chemical potentials given, which are in the middle of any range that is left free, and against the pure element for any added atoms. That with no reservoir has each cell at the potentials that favour it least, of those that the two crystals allow. A relaxation has settled once its forces are under 0.12 eV/Å and the next step promises under 0.03 eV, or once they are under 0.35 eV/Å and two steps have gained under 0.03 eV.", "check_against_measurements": {"summary": "This method failed its comparison with measurements on such contacts. Against 47 published barriers of cleanly laid contacts on III–V crystals, nearly all pure metals and two on an antimony-covered face, it was 0.30 eV off (root mean square), and 0.19 eV too low on average. The difference between two contacts on one crystal was 0.22 eV off, which is worse than the 0.17 eV of predicting none, though the difference between two semiconductors under one metal did beat that. These compounds, the ordered alloys and interface energies are unchecked. So these values are this method's, and aren't known to be a real contact's.", "properties": {}}, "notes": ["arsenic's chemical potential is against its layers as r²SCAN relaxed them, which lie much further apart than in grey arsenic", "every interface is clean and at 0 K; the search lets the outer 3 to 4 Å of each crystal mix, which for a reactive metal can take up most or all of the contact, as that may be only 11 Å thick", "the search is short and can miss the lowest arrangement, and the barriers have no image lowering or band bending", "the k-mesh is shifted to leave out the zone's centre, so states at a band's very edge aren't sampled; a negative barrier means that the Fermi level lies in the band, and its size is rough", "VASP supplied the band edges' small steps from the k-mesh to the true extrema, and the spin–orbit shift"], "caution": "Some of these results are doubtful; see the notes after them.", "electron_barrier_eV": 0.95, "hole_barrier_eV": 0.81, "hse06_band_gap_eV": 1.76, "interface_energy_J_per_m2": 0.97, "interface_energy_with_no_reservoir_J_per_m2": 1.15, "values_are": "means over the cells", "cells_without_a_result": 0, "barrier_standard_error_eV": 0.14, "barrier_standard_error_is": "from the 0.14 eV by which such a contact's cells usually scatter", "chemical_potentials_against_the_elements_eV": {"B": -0.1, "As": -0.1, "Hf": -0.25, "W": -0.12}, "cells": [{"contact_face": "(100)", "contact_strains_percent": [-0.2, -0.2], "area_angstrom2": 57.3, "formula": "As45B45Hf19W28", "electron_barrier_eV": 0.95, "hole_barrier_eV": 0.81, "interface_energy_J_per_m2": 0.97, "rough_electron_barriers_at_the_semiconductors_upper_and_lower_faces_from_the_field_in_its_middle_eV": [1.02, 0.88], "k_mesh": [4, 4, 1], "largest_force_eV_per_angstrom": 0.066, "relaxation_settled": true, "thickest_mixed_layer_angstrom": 1.8, "contact_atoms": 47, "contact_atoms_over_3.6_angstrom_from_the_semiconductors": 28, "structure_from_the_learned_potential": {"lattice_angstrom": [[3.384, 6.769, 0.0], [-6.769, 3.384, 0.0], [-0.414, -2.68, 36.837]], "species": ["W", "W", "W", "W", "Hf", "Hf", "W", "W", "W", "W", "Hf", "Hf", "B", "B", "B", "B", "B", "Hf", "As", "As", "As", "As", "As", "B", "B", "B", "B", "B", "As", "As", "As", "As", "As", "B", "B", "B", "B", "B", "As", "As", "As", "As", "As", "B", "B", "B", "B", "B", "As", "As", "As", "As", "As", "B", "B", "B", "B", "B", "As", "As", "As", "As", "As", "B", "B", "B", "B", "B", "As", "As", "As", "As", "As", "B", "B", "B", "B", "B", "As", "As", "As", "As", "As", "B", "B", "B", "B", "B", "As", "As", "As", "As", "As", "B", "B", "B", "B", "B", "As", "As", "Hf", "Hf", "As", "As", "As", "Hf", "Hf", "W", "W", "W", "W", "Hf", "Hf", "W", "W", "W", "W", "Hf", "Hf", "W", "W", "W", "W", "Hf", "Hf", "W", "W", "W", "W", "Hf", "Hf", "W", "W", "W", "W", "Hf", "Hf"], "cartesian_positions_angstrom": [[0.478, 6.0, -14.146], [-0.396, 8.564, -14.134], [1.309, 3.434, -14.044], [-4.638, 4.333, -14.034], [-1.68, 3.91, -13.448], [-3.351, 8.963, -13.21], [-1.311, 6.83, -12.245], [1.416, 7.751, -12.22], [-3.787, 5.999, -11.975], [0.416, 1.772, -11.766], [0.71, 4.845, -11.39], [-4.034, 2.972, -11.3], [-1.373, 3.099, -11.303], [-1.902, 4.711, -11.266], [-3.19, 8.031, -11.035], [-3.513, 9.811, -10.97], [0.081, 7.338, -10.598], [-1.843, 6.566, -9.474], [-3.832, 4.904, -9.383], [-0.026, 2.116, -9.079], [-3.42, 8.775, -9.038], [-3.335, 1.762, -8.962], [0.066, 4.637, -8.809], [-5.167, 5.124, -7.82], [-1.69, 8.512, -7.821], [-1.666, 1.731, -7.816], [1.736, 5.057, -7.731], [-1.673, 4.992, -7.731], [-5.096, 3.426, -6.606], [1.708, 6.793, -6.62], [-1.712, 6.765, -6.573], [-5.01, 6.752, -6.562], [-1.736, 3.37, -6.541], [0.025, 6.786, -5.41], [-3.417, 3.389, -5.369], [-3.378, 6.748, -5.348], [-6.777, 3.385, -5.394], [0.015, 3.387, -5.39], [-3.396, 1.695, -4.189], [-3.382, 5.067, -4.168], [-3.381, 8.465, -4.186], [0.003, 1.693, -4.191], [0.005, 5.083, -4.2], [1.692, 5.077, -2.992], [-1.692, 1.692, -2.992], [-1.692, 5.077, -2.992], [-1.692, 8.461, -2.992], [-5.077, 5.077, -2.992], [1.692, 6.769, -1.795], [-1.692, 3.384, -1.795], [-1.692, 6.769, -1.795], [-5.077, 3.384, -1.795], [1.692, 3.384, -1.795], [-3.384, 6.769, -0.598], [-6.769, 3.384, -0.598], [0.0, 3.384, -0.598], [0.0, 6.769, -0.598], [-3.384, 3.384, -0.598], [-3.384, 8.461, 0.598], [0.0, 1.692, 0.598], [0.0, 5.077, 0.598], [-3.384, 1.692, 0.598], [-3.384, 5.077, 0.598], [-1.692, 5.077, 1.795], [-1.692, 8.461, 1.795], [-5.077, 5.077, 1.795], [1.692, 5.077, 1.795], [-1.692, 1.692, 1.795], [-1.692, 6.769, 2.992], [-5.077, 3.384, 2.992], [-5.077, 6.769, 2.992], [1.692, 6.769, 2.992], [-1.692, 3.384, 2.992], [-0.002, 3.38, 4.189], [-0.005, 6.768, 4.175], [-3.374, 3.384, 4.18], [-3.389, 6.763, 4.204], [-3.387, 10.159, 4.188], [-0.034, 5.078, 5.362], [-3.348, 1.692, 5.353], [-3.394, 5.051, 5.414], [-3.407, 8.477, 5.382], [0.027, 1.697, 5.406], [-1.648, 8.517, 6.497], [1.607, 5.06, 6.552], [-1.664, 1.685, 6.586], [-1.702, 5.052, 6.606], [-5.061, 5.058, 6.652], [-1.717, 6.841, 7.663], [1.71, 6.761, 7.777], [-5.06, 6.787, 7.806], [-1.668, 3.341, 7.843], [-5.109, 3.339, 7.868], [-3.427, 7.585, 8.75], [-3.379, 3.131, 8.881], [-3.382, 9.307, 8.888], [-0.04, 6.853, 8.91], [0.047, 3.318, 9.015], [-0.082, 5.075, 9.936], [-3.478, 1.802, 10.38], [-2.073, 6.766, 10.434], [1.83, 6.75, 10.797], [0.224, 2.023, 10.842], [-3.115, 4.591, 11.694], [-4.196, 7.853, 11.757], [-5.45, 2.938, 12.217], [-0.39, 4.607, 12.466], [0.056, 7.596, 13.049], [-5.058, 5.837, 13.096], [-0.899, 1.634, 13.213], [-2.516, 6.694, 13.281], [2.139, 5.534, 14.209], [-2.922, 3.701, 14.229], [-5.885, 4.174, 15.057], [-1.635, 8.425, 15.066], [0.046, 3.315, 15.1], [-0.787, 5.873, 15.115], [-2.076, 1.217, 16.048], [-3.757, 6.292, 16.019], [-4.193, 3.326, 16.992], [0.894, 5.021, 16.994], [-1.655, 4.168, 17.021], [-3.336, 9.257, 16.998], [0.471, 2.058, 17.95], [-1.229, 7.137, 17.954], [-3.348, 5.026, 18.911], [1.745, 6.708, 18.908], [-2.498, 2.484, 18.911], [-4.181, 7.558, 18.908], [-0.377, 4.598, 19.855], [-5.456, 2.904, 19.871], [-2.502, 6.729, 20.834], [-0.776, 1.626, 20.792], [0.025, 7.562, 20.784], [-5.02, 5.857, 20.824], [2.179, 5.438, 21.784], [-2.949, 3.757, 21.768]]}, "structure_relaxed_in_r2scan": {"lattice_angstrom": [[3.384, 6.769, 0.0], [-6.769, 3.384, 0.0], [-0.364, -2.666, 36.872]], "species": ["W", "W", "W", "W", "Hf", "Hf", "W", "W", "W", "W", "Hf", "Hf", "B", "B", "B", "B", "B", "Hf", "As", "As", "As", "As", "As", "B", "B", "B", "B", "B", "As", "As", "As", "As", "As", "B", "B", "B", "B", "B", "As", "As", "As", "As", "As", "B", "B", "B", "B", "B", "As", "As", "As", "As", "As", "B", "B", "B", "B", "B", "As", "As", "As", "As", "As", "B", "B", "B", "B", "B", "As", "As", "As", "As", "As", "B", "B", "B", "B", "B", "As", "As", "As", "As", "As", "B", "B", "B", "B", "B", "As", "As", "As", "As", "As", "B", "B", "B", "B", "B", "As", "As", "Hf", "Hf", "As", "As", "As", "Hf", "Hf", "W", "W", "W", "W", "Hf", "Hf", "W", "W", "W", "W", "Hf", "Hf", "W", "W", "W", "W", "Hf", "Hf", "W", "W", "W", "W", "Hf", "Hf", "W", "W", "W", "W", "Hf", "Hf"], "cartesian_positions_angstrom": [[0.443, 6.026, -14.171], [-0.409, 8.554, -14.169], [1.306, 3.431, -14.078], [-4.661, 4.342, -14.073], [-1.701, 3.937, -13.469], [-3.362, 8.967, -13.233], [-1.321, 6.851, -12.237], [1.393, 7.742, -12.215], [-3.801, 6.04, -11.989], [0.388, 1.784, -11.822], [0.663, 4.831, -11.41], [-3.986, 2.97, -11.325], [-1.37, 3.111, -11.324], [-1.906, 4.722, -11.276], [-3.234, 8.067, -11.029], [-3.589, 9.864, -11.048], [0.07, 7.33, -10.587], [-1.87, 6.554, -9.5], [-3.852, 4.9, -9.431], [-0.014, 2.091, -9.051], [-3.414, 8.812, -9.017], [-3.35, 1.772, -8.96], [0.065, 4.644, -8.805], [-5.15, 5.108, -7.826], [-1.698, 8.504, -7.802], [-1.677, 1.726, -7.811], [1.738, 5.059, -7.733], [-1.695, 4.993, -7.735], [-5.086, 3.42, -6.6], [1.705, 6.786, -6.609], [-1.71, 6.754, -6.571], [-5.011, 6.751, -6.567], [-1.73, 3.363, -6.543], [0.019, 6.786, -5.403], [-3.411, 3.387, -5.364], [-3.374, 6.748, -5.351], [-6.77, 3.387, -5.393], [0.017, 3.384, -5.393], [-3.395, 1.693, -4.186], [-3.382, 5.069, -4.168], [-3.381, 8.464, -4.188], [0.004, 1.694, -4.191], [0.003, 5.08, -4.201], [1.692, 5.077, -2.992], [-1.692, 1.692, -2.992], [-1.692, 5.077, -2.992], [-1.692, 8.461, -2.992], [-5.077, 5.077, -2.992], [1.692, 6.769, -1.795], [-1.692, 3.384, -1.795], [-1.692, 6.769, -1.795], [-5.077, 3.384, -1.795], [1.692, 3.384, -1.795], [-3.384, 6.769, -0.598], [-6.769, 3.384, -0.598], [0.0, 3.384, -0.598], [0.0, 6.769, -0.598], [-3.384, 3.384, -0.598], [-3.384, 8.461, 0.598], [0.0, 1.692, 0.598], [0.0, 5.077, 0.598], [-3.384, 1.692, 0.598], [-3.384, 5.077, 0.598], [-1.692, 5.077, 1.795], [-1.692, 8.461, 1.795], [-5.077, 5.077, 1.795], [1.692, 5.077, 1.795], [-1.692, 1.692, 1.795], [-1.692, 6.769, 2.992], [-5.077, 3.384, 2.992], [-5.077, 6.769, 2.992], [1.692, 6.769, 2.992], [-1.692, 3.384, 2.992], [-0.003, 3.374, 4.184], [-0.008, 6.765, 4.17], [-3.376, 3.384, 4.178], [-3.388, 6.757, 4.204], [-3.387, 10.156, 4.186], [-0.04, 5.073, 5.359], [-3.358, 1.69, 5.351], [-3.4, 5.043, 5.417], [-3.406, 8.47, 5.378], [0.021, 1.691, 5.403], [-1.657, 8.504, 6.499], [1.61, 5.053, 6.539], [-1.674, 1.666, 6.57], [-1.704, 5.04, 6.606], [-5.072, 5.054, 6.653], [-1.729, 6.838, 7.665], [1.707, 6.734, 7.765], [-5.073, 6.791, 7.797], [-1.674, 3.315, 7.835], [-5.124, 3.321, 7.86], [-3.448, 7.555, 8.78], [-3.392, 3.14, 8.904], [-3.391, 9.294, 8.901], [-0.033, 6.825, 8.892], [0.04, 3.308, 9.009], [-0.101, 5.057, 9.949], [-3.5, 1.81, 10.394], [-2.052, 6.786, 10.436], [1.836, 6.77, 10.79], [0.225, 2.032, 10.864], [-3.083, 4.614, 11.734], [-4.169, 7.904, 11.753], [-5.439, 2.951, 12.289], [-0.377, 4.642, 12.5], [0.071, 7.607, 13.08], [-5.033, 5.876, 13.102], [-0.875, 1.627, 13.24], [-2.529, 6.715, 13.309], [2.171, 5.524, 14.248], [-2.896, 3.739, 14.26], [-5.864, 4.204, 15.081], [-1.62, 8.441, 15.084], [0.084, 3.338, 15.112], [-0.759, 5.908, 15.123], [-2.047, 1.246, 16.047], [-3.735, 6.314, 16.026], [-4.159, 3.358, 17.005], [0.922, 5.043, 17.011], [-1.616, 4.195, 17.02], [-3.306, 9.281, 17.018], [0.511, 2.082, 17.952], [-1.205, 7.162, 17.959], [-3.307, 5.047, 18.925], [1.771, 6.729, 18.918], [-2.463, 2.511, 18.915], [-4.154, 7.587, 18.928], [-0.346, 4.621, 19.874], [-5.424, 2.927, 19.884], [-2.471, 6.747, 20.842], [-0.748, 1.65, 20.802], [0.064, 7.583, 20.796], [-4.991, 5.88, 20.835], [2.208, 5.465, 21.802], [-2.91, 3.779, 21.767]]}}], "notes_on_the_results": {"notes": ["in its cell the two crystals have mixed, so the interface isn't abrupt: the barrier there is that of the mixed layer found, and not of the contact's own crystal and face, and the interface energy includes the heat of that reaction, as far as this thin cell and short search let it go", "the search could add or remove atoms at the chemical potentials given, as if from a reservoir, and the interface energy includes what that gained; had the two crystals been their only source, with pure elements left over, the same cells would give 1.15 J/m², or less if those elements reacted in turn"]}, "run_times": ["structure search with the learned potential PET-MAD (137 atoms): 805 s on 16 vCPUs (AMD EPYC).", "r²SCAN relaxation in our DFT code (137 atoms): 202 s on 16 vCPUs (AMD EPYC).", "r²SCAN single point in our DFT code (137 atoms): 723 s on 16 vCPUs (AMD EPYC)."]}